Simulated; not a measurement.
{"formula": "Ba3V2O8", "space_group": "R-3m", "property": "relaxed structure and ground state", "method": {"name": "RPBE", "program": "dft", "in_general": "The crystal is relaxed with density functional theory in a plane-wave PAW code, using RPBE, a GGA functional, with spin. DFT starts from a learned potential's guess (PET-MAD or PET-OMat) where that lies near the starting structure, and from the starting structure too where the guess goes far. A few collinear magnetic orders are tried wherever a moment survives, and the relaxation keeps the starting symmetry unless such an order lowers it. All this is at 0 K, for perfectly ordered crystals, without zero-point energy, spin–orbit coupling, a Hubbard U or long-range dispersion forces."}, "values": {"volume_Å3_per_atom": 17.1, "density_g_per_cm3": 4.8, "formation_energy_eV_per_atom": -2.757, "band_gap_eV": 3.67, "least_direct_gap_eV": 3.82, "magnetic_order": "none"}, "structure": {"cell": {"a": 5.96, "c": 21.672}, "sites": [["Ba", "3a", 0, 0, 0], ["Ba", "6c", 0, 0, 0.2065], ["V", "6c", 0, 0, 0.4068], ["O", "6c", 0, 0, 0.3277], ["O", "18h", 0.1591, 0.8409, 0.5667]], "relaxed_in": "RPBE", "starting_structure": "a measured one from the Crystallography Open Database", "before_relaxation": {"space_group": "R-3m", "cell": {"a": 5.773, "c": 21.339}, "sites": [["Ba", "3a", 0, 0, 0], ["Ba", "6c", 0, 0, 0.2051], ["V", "6c", 0, 0, 0.4073], ["O", "6c", 0, 0, 0.3282], ["O", "18h", 0.1616, 0.8384, 0.5655]]}}, "measured": ["Measured at an unlisted temperature: a = 5.773 Å and c = 21.339 Å (Solid State Sciences 10, 370, 2008; COD 9017819). The relaxed volume is 8.2% larger. In the measured cell, the relaxed fractional coordinates put every atom within 0.04 Å of its measured place."], "notes_on_the_results": {"notes": ["Relaxed Ba₃V₂O₈: space group R-3m, 13 atoms in the primitive cell, 17.10 Å³ per atom, 4.80 g/cm³", "Neighbours: Ba1 has 12 O (6 at 2.82 and 6 at 3.44 Å). Ba2 has 10 O (1 at 2.63, 3 at 2.93 and 6 at 3.04 Å). V has 4 O (1 at 1.71 and 3 at 1.74 Å) [VO₄ tetrahedron]. O1 has 1 V at 1.71 Å and 4 Ba (1 at 2.63 and 3 at 3.44 Å). O2 has 1 V at 1.74 Å and 4 Ba (1 at 2.82, 1 at 2.93 and 2 at 3.04 Å). The shortest Ba–V distance is 3.63 Å and Ba–Ba 3.85 Å.", "Formation energy: −2.757 eV per atom, from bcc Ba (space group Im-3m), bcc V (space group Im-3m) and O₂ molecules.", "Magnetism: no moments survive from a start with parallel spins.", "Band gap (RPBE): 3.67 eV, indirect, from the zone-boundary point k = (0, 0, 1.5) to the zone-boundary point k = (0.5, 0, 0.5). The least direct gap is 3.82 eV, at the zone-boundary point k = (0.5, 0, 0.5). Here k is in the reciprocal axes of the conventional cell."]}, "run_times": {"this_calculation": ["RPBE single point, 2 runs (13 atoms): 4 s (50 k-points, spin-polarised) and 11 s (196 k-points) on 4 vCPUs.", "RPBE relaxation (13 atoms, 50 k-points, 6 steps): 6 s on 4 vCPUs (AMD EPYC).", "RPBE single point with band energies, 3 runs (13 atoms, 50 k-points): from 4 s (bands at 11 k-points) to 6 s (bands at 49 k-points) on 4 vCPUs (AMD EPYC), summing to 15 s.", "Together these used 2.4 vCPU-minutes."]}}